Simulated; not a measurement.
{"material": "amorphous Mg₀.₈Hf₀.₂O₁.₂ on 4H-SiC", "family": "amorphous insulators on GaN and silicon carbide", "design": {"channel": "4H-SiC", "host": "Mg", "guest": "Hf", "share": 0.2, "nitrogen": 0}, "what": "one cell of amorphous Mg₀.₈Hf₀.₂O₁.₂", "formula": "Hf11Mg44O66", "method": "Quenched from the melt with the learned potential PET-MAD, which also gave the vibrations, and relaxed with its cell in r²SCAN (our DFT code). The gap with vibrations is from one snapshot, so its difference from the gap at rest is noisy. A gap is at Γ. It passes over one filled level for every 20 anions, and up to as many empty ones that are spread over fewer than ten atoms. The optical permittivity is from r²SCAN in VASP.", "check_against_measurements": {"summary": "Barriers for holes were compared with 18 photoemission values from three groups, mostly of simple oxides on GaN. A change of insulator within one group's values was 0.63 eV off, against 1.03 eV for predicting no change, but among the metal oxides alone it was hardly better than predicting no change. Barriers for electrons failed the same check (1.6 eV off, no better than no change), and oxynitrides, the interface's own dipole and the other properties are unchecked.", "properties": {"barrier for holes": {"bar": "missed, with an error in a change of 0.63 eV, where 0.5 was allowed and predicting no change gives 1.03", "least_change_taken_as_resolved": "0.65 eV"}}, "failed": {"barrier for electrons": "an error in a change of 1.63 eV, against a bar of 0.50 and 1.60 for predicting no change"}}, "known_limit": "Against 12 measured cases on GaN and SiC, ten of this method's conduction edges were within about 0.8 eV, as often high as low. MgO's was about 3 eV too low, and that of an oxide of Al and Ti 1.5 eV too high. So a change in the barrier for electrons between insulators was no better than predicting none.", "caveats": ["By our own rule, a cell is partly crystallised if its cations' strongest Bragg peak is over half a perfect crystal's. Glassy ones have 0.15 to 0.4 of it, and some lie between.", "The hybrid's gaps of these glasses can miss those of real films by about 2 eV either way. Silica's is 9.9 eV against a measured 8.9 (Afanas'ev and Stesmans, 2000), and MgO's barriers on GaN are 2.3 eV for holes and 0.1 for electrons, against a measured 1.2 and 2.8 (Supardan and colleagues, 2019)."], "quench_ps": 14.1, "partly_crystallised": false, "density_g_cm3": 4.72, "optical_permittivity_zz": 3.186, "gap_ev": {"r2scan": 3.703, "hse06": 4.66, "dielectric_dependent_pbe0": 5.99, "dielectric_dependent_pbe0_with_vibrations": 5.515}, "cations": {"Hf": {"anions_around": 5.727, "median_bond_angstrom": 2.083}, "Mg": {"anions_around": 4.636, "median_bond_angstrom": 2.032}}, "largest_force_left_ev_angstrom": 0.021, "structure_from_learned_potential": {"lattice_angstrom": [[11.297, 0.0, 0.0], [0.0, 11.297, 0.0], [0.0, 0.0, 11.297]], "sites_fractional": [["O", 0.899, 0.9375, 0.5393], ["Hf", 0.7029, 0.664, 0.3646], ["O", 0.3879, 0.0883, 0.9931], ["O", 0.9753, 0.1777, 0.6949], ["Mg", 0.0061, 0.0323, 0.3985], ["O", 0.788, 0.3887, 0.4056], ["Hf", 0.7865, 0.2103, 0.704], ["Mg", 0.2803, 0.1021, 0.6098], ["O", 0.0978, 0.4439, 0.5809], ["Hf", 0.885, 0.6868, 0.7845], ["Mg", 0.0912, 0.5849, 0.4934], ["O", 0.7296, 0.7718, 0.7338], ["O", 0.9395, 0.0222, 0.0801], ["Mg", 0.6462, 0.3779, 0.2987], ["O", 0.2896, 0.4957, 0.7532], ["O", 0.1966, 0.2219, 0.9325], ["O", 0.4659, 0.7379, 0.637], ["O", 0.9344, 0.796, 0.1502], ["Mg", 0.502, 0.5436, 0.9487], ["Mg", 0.4878, 0.0632, 0.1283], ["O", 0.6578, 0.345, 0.6708], ["O", 0.4516, 0.1265, 0.5854], ["O", 0.8909, 0.3479, 0.6244], ["O", 0.6761, 0.812, 0.2347], ["O", 0.3951, 0.096, 0.2926], ["Mg", 0.1472, 0.7868, 0.8426], ["Mg", 0.988, 0.4714, 0.7123], ["Mg", 0.2628, 0.7104, 0.3449], ["Hf", 0.5093, 0.7463, 0.1834], ["Hf", 0.236, 0.0496, 0.9166], ["Mg", 0.0286, 0.2205, 0.8656], ["Mg", 0.2404, 0.3213, 0.787], ["O", 0.9815, 0.8479, 0.78], ["Hf", 0.891, 0.4323, 0.262], ["Mg", 0.4538, 0.4202, 0.7257], ["Mg", 0.771, 0.92, 0.4196], ["O", 0.5593, 0.9613, 0.789], ["Mg", 0.6879, 0.4405, 0.8168], ["O", 0.1746, 0.8992, 0.9961], ["Mg", 0.5499, 0.2701, 0.5507], ["O", 0.5777, 0.6779, 0.0327], ["O", 0.1289, 0.0128, 0.5598], ["O", 0.6686, 0.0653, 0.084], ["Mg", 0.7777, 0.1976, 0.4038], ["O", 0.8165, 0.0304, 0.7683], ["Mg", 0.0725, 0.9229, 0.1431], ["O", 0.0948, 0.7543, 0.4465], ["Mg", 0.9211, 0.9634, 0.9141], ["O", 0.5926, 0.2261, 0.3816], ["Mg", 0.6783, 0.0277, 0.9008], ["Mg", 0.4524, 0.5306, 0.431], ["Mg", 0.367, 0.4753, 0.1645], ["O", 0.5547, 0.548, 0.7887], ["O", 0.9514, 0.1898, 0.4279], ["O", 0.0616, 0.0471, 0.8485], ["Mg", 0.7669, 0.4527, 0.5722], ["Mg", 0.2908, 0.9509, 0.2813], ["O", 0.7723, 0.2895, 0.1929], ["O", 0.8488, 0.7546, 0.3927], ["O", 0.4152, 0.8869, 0.1531], ["O", 0.8943, 0.2581, 0.9756], ["O", 0.8949, 0.509, 0.1002], ["O", 0.2901, 0.3193, 0.1936], ["Mg", 0.9613, 0.6573, 0.0404], ["Mg", 0.1459, 0.4141, 0.2477], ["O", 0.2841, 0.6946, 0.928], ["O", 0.2405, 0.7914, 0.6945], ["O", 0.4113, 0.2789, 0.8159], ["Mg", 0.2637, 0.3966, 0.5332], ["Mg", 0.4823, 0.81, 0.4837], ["O", 0.8176, 0.5247, 0.7478], ["Mg", 0.5177, 0.0698, 0.434], ["Mg", 0.2702, 0.7734, 0.082], ["Mg", 0.0042, 0.3966, 0.0232], ["O", 0.1702, 0.7966, 0.2224], ["O", 0.9739, 0.6403, 0.6312], ["O", 0.6746, 0.1999, 0.8613], ["O", 0.6712, 0.59, 0.5198], ["Mg", 0.0126, 0.7249, 0.2921], ["O", 0.7673, 0.8962, 0.9692], ["O", 0.1326, 0.0364, 0.2718], ["Hf", 0.796, 0.9287, 0.1452], ["Mg", 0.2118, 0.1907, 0.2825], ["O", 0.2055, 0.25, 0.6356], ["Mg", 0.9452, 0.7723, 0.532], ["Mg", 0.675, 0.767, 0.9087], ["O", 0.8306, 0.0237, 0.2991], ["O", 0.4384, 0.4066, 0.5526], ["O", 0.6515, 0.4303, 0.9866], ["Mg", 0.7327, 0.5626, 0.0649], ["O", 0.363, 0.4576, 0.9924], ["O", 0.522, 0.6906, 0.3615], ["O", 0.4857, 0.4389, 0.2891], ["O", 0.3591, 0.6499, 0.1923], ["O", 0.7215, 0.1317, 0.5675], ["O", 0.5215, 0.2509, 0.1084], ["O", 0.7224, 0.5424, 0.243], ["O", 0.3304, 0.8593, 0.4236], ["Mg", 0.4706, 0.1213, 0.7715], ["Hf", 0.9916, 0.0021, 0.6821], ["Hf", 0.0454, 0.277, 0.547], ["Mg", 0.4053, 0.8681, 0.7402], ["O", 0.0124, 0.3178, 0.1945], ["O", 0.1403, 0.5077, 0.0845], ["O", 0.8102, 0.665, 0.9468], ["O", 0.2826, 0.5847, 0.4742], ["O", 0.3155, 0.0194, 0.7625], ["O", 0.0226, 0.5405, 0.3272], ["O", 0.1723, 0.3102, 0.4039], ["Mg", 0.9184, 0.1841, 0.1375], ["Hf", 0.2088, 0.5366, 0.9227], ["O", 0.6145, 0.9198, 0.4893], ["Mg", 0.3713, 0.272, 0.9979], ["Hf", 0.6822, 0.2578, 0.0362], ["Mg", 0.6137, 0.6564, 0.6697], ["Mg", 0.201, 0.8543, 0.5395], ["Mg", 0.4455, 0.2665, 0.27], ["Mg", 0.687, 0.9447, 0.6613], ["Mg", 0.3175, 0.6395, 0.6537], ["O", 0.078, 0.4023, 0.8523], ["O", 0.047, 0.6457, 0.8863]]}, "structure_after_r2scan": {"lattice_angstrom": [[11.207, -0.133, 0.051], [-0.133, 11.477, 0.092], [0.051, 0.092, 11.186]], "sites_fractional": [["O", 0.8992, 0.938, 0.5356], ["Hf", 0.7057, 0.6648, 0.3625], ["O", 0.3856, 0.0879, 0.9943], ["O", 0.9726, 0.1765, 0.6942], ["Mg", 0.0037, 0.0366, 0.399], ["O", 0.7885, 0.3903, 0.4077], ["Hf", 0.783, 0.2077, 0.6979], ["Mg", 0.2773, 0.1084, 0.6136], ["O", 0.0954, 0.4444, 0.5789], ["Hf", 0.8854, 0.6825, 0.7835], ["Mg", 0.0883, 0.5866, 0.494], ["O", 0.7305, 0.7687, 0.7329], ["O", 0.9415, 0.0227, 0.0777], ["Mg", 0.6459, 0.382, 0.2986], ["O", 0.2877, 0.4977, 0.7503], ["O", 0.1911, 0.2178, 0.9374], ["O", 0.469, 0.7395, 0.6395], ["O", 0.9343, 0.7984, 0.148], ["Mg", 0.5129, 0.5344, 0.9508], ["Mg", 0.4891, 0.0643, 0.1283], ["O", 0.6573, 0.3415, 0.6658], ["O", 0.449, 0.1312, 0.5864], ["O", 0.8901, 0.347, 0.6275], ["O", 0.6759, 0.8139, 0.2366], ["O", 0.3929, 0.0961, 0.2936], ["Mg", 0.1483, 0.7874, 0.8409], ["Mg", 0.9886, 0.4687, 0.7164], ["Mg", 0.2596, 0.7125, 0.3465], ["Hf", 0.509, 0.7448, 0.1825], ["Hf", 0.2332, 0.0501, 0.9168], ["Mg", 0.0228, 0.2151, 0.871], ["Mg", 0.2368, 0.3217, 0.7934], ["O", 0.9814, 0.8465, 0.7762], ["Hf", 0.8933, 0.4343, 0.2626], ["Mg", 0.4497, 0.4215, 0.725], ["Mg", 0.7696, 0.9221, 0.4174], ["O", 0.556, 0.9618, 0.7889], ["Mg", 0.6862, 0.4302, 0.8142], ["O", 0.1731, 0.8975, 0.993], ["Mg", 0.5436, 0.276, 0.5477], ["O", 0.5777, 0.6726, 0.0343], ["O", 0.1292, 0.0161, 0.5585], ["O", 0.6722, 0.0662, 0.0842], ["Mg", 0.7754, 0.2022, 0.3983], ["O", 0.8132, 0.0277, 0.7662], ["Mg", 0.0724, 0.9239, 0.1424], ["O", 0.0961, 0.7553, 0.4473], ["Mg", 0.921, 0.9553, 0.914], ["O", 0.5883, 0.2312, 0.3807], ["Mg", 0.6773, 0.0279, 0.8999], ["Mg", 0.4477, 0.5316, 0.423], ["Mg", 0.3598, 0.4776, 0.16], ["O", 0.5582, 0.541, 0.787], ["O", 0.951, 0.1918, 0.4272], ["O", 0.0584, 0.046, 0.8472], ["Mg", 0.7701, 0.4538, 0.5726], ["Mg", 0.2905, 0.9486, 0.2796], ["O", 0.7711, 0.2883, 0.1997], ["O", 0.8502, 0.7598, 0.3909], ["O", 0.4192, 0.8849, 0.1519], ["O", 0.89, 0.255, 0.984], ["O", 0.9003, 0.5091, 0.0973], ["O", 0.2922, 0.3136, 0.1887], ["Mg", 0.9619, 0.6611, 0.0407], ["Mg", 0.1495, 0.4052, 0.2503], ["O", 0.2851, 0.6978, 0.9273], ["O", 0.2417, 0.7918, 0.6915], ["O", 0.4082, 0.2789, 0.8161], ["Mg", 0.2623, 0.4014, 0.5367], ["Mg", 0.4837, 0.8091, 0.4821], ["O", 0.8204, 0.5198, 0.7558], ["Mg", 0.5179, 0.0729, 0.4377], ["Mg", 0.2711, 0.7758, 0.0811], ["Mg", 0.0073, 0.3942, 0.0263], ["O", 0.1715, 0.8014, 0.2225], ["O", 0.9713, 0.6378, 0.6276], ["O", 0.6742, 0.1991, 0.8589], ["O", 0.6787, 0.5916, 0.5205], ["Mg", 0.0117, 0.7285, 0.2927], ["O", 0.7615, 0.8961, 0.9703], ["O", 0.1317, 0.0364, 0.2714], ["Hf", 0.7946, 0.9307, 0.1443], ["Mg", 0.2201, 0.1851, 0.2876], ["O", 0.2026, 0.2531, 0.6403], ["Mg", 0.9452, 0.7746, 0.5326], ["Mg", 0.6755, 0.7654, 0.9091], ["O", 0.8312, 0.0292, 0.2956], ["O", 0.4377, 0.4111, 0.5499], ["O", 0.6568, 0.4265, 0.988], ["Mg", 0.737, 0.5596, 0.0637], ["O", 0.3657, 0.4568, 0.9875], ["O", 0.5239, 0.6888, 0.3631], ["O", 0.4845, 0.4409, 0.2822], ["O", 0.3566, 0.6502, 0.196], ["O", 0.7209, 0.1305, 0.5613], ["O", 0.5244, 0.2464, 0.1065], ["O", 0.7272, 0.5437, 0.2437], ["O", 0.3328, 0.8585, 0.4227], ["Mg", 0.4695, 0.1234, 0.7749], ["Hf", 0.9879, 0.0038, 0.681], ["Hf", 0.0446, 0.2788, 0.5478], ["Mg", 0.4043, 0.8689, 0.7405], ["O", 0.0105, 0.3188, 0.1972], ["O", 0.1525, 0.5027, 0.0889], ["O", 0.8118, 0.67, 0.9491], ["O", 0.2816, 0.5861, 0.4734], ["O", 0.3132, 0.0188, 0.763], ["O", 0.0223, 0.5434, 0.328], ["O", 0.178, 0.3087, 0.4048], ["Mg", 0.9182, 0.1789, 0.1497], ["Hf", 0.2126, 0.5393, 0.9219], ["O", 0.6123, 0.9237, 0.4894], ["Mg", 0.3692, 0.2705, 0.0033], ["Hf", 0.69, 0.2554, 0.0369], ["Mg", 0.6133, 0.6545, 0.669], ["Mg", 0.2008, 0.8599, 0.5381], ["Mg", 0.4477, 0.2672, 0.2655], ["Mg", 0.6842, 0.9415, 0.662], ["Mg", 0.3172, 0.6432, 0.6505], ["O", 0.0789, 0.4012, 0.857], ["O", 0.0486, 0.6442, 0.8853]]}, "run_times": ["r²SCAN and HSE06 on the channel's crystal in our DFT code (8 atoms): 8 s on 16 vCPUs (Intel Xeon).", "melt, quench and vibrations of the glass with PET-MAD, 6 runs (121 atoms): 2,111 to 2,794 s each on 4 vCPUs (AMD EPYC).", "r²SCAN relaxation of the glass in our DFT code, 6 runs (121 atoms): 128 to 686 s each on 16 vCPUs (AMD EPYC, Intel Xeon).", "levels of the glass in our DFT code, once with HSE06 and twice with dielectric-dependent PBE0, 6 runs (121 atoms): 360 to 688 s each on 16 vCPUs (AMD EPYC, Intel Xeon).", "melt and quench of the insulator on the channel with PET-MAD, 10 runs (290 atoms): 724 to 1,868 s each on 16 vCPUs (AMD EPYC, Intel Xeon).", "r²SCAN relaxation of the stack in our DFT code, 10 runs (386 atoms): 193 to 521 s each on 16 vCPUs (AMD EPYC, Intel Xeon)."]}